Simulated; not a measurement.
{"step": "Hf(HF)N* → HfN* + HF*", "face": "HfN(100)", "about": "Part of a network of reactions for the thermal atomic layer deposition of HfN on itself. The slab was cut from the crystal at rev-vdW-DF2's lattice (a = 4.529 Å), and is 6.9 Å thick, with its lowest 50% of atoms held and Hf and N outermost. In rev-vdW-DF2 it had the lowest surface energy of 6 endings with the film's own formula, of 6 low-index faces that aren't polar, each in its smallest cell. In rev-vdW-DF2's tests of this slab with Cl, CO and an adatom, a finer k-mesh than the energies' moved an energy of adsorption by up to 0.02 eV (1.1%), a wider cell (where the site was the same) by 0.01 eV (0.6%), and more held layers by 0.07 eV (3.0%), where the percentages are of those energies' mean size. Its low work function can bring the program's warning of density in the vacuum, but 7.5 Å more vacuum moved the energies of NH₃, NH₂ and Br by at most 0.001 eV (0.1% of their binding). Vibrations are taken on a rigid slab, so by the reduced mass the stretch of a bond to one of its N, other than H's, can be a quarter or more too low.", "method": "Plane-wave PAW DFT in our DFT code. rev-vdW-DF2 made the structures and vibrations, from starts that learned potentials proposed, and r²SCAN+rVV10, optB88-vdW and RPBE are single points on those structures. optB88-vdW is close kin to rev-vdW-DF2, so their agreement shows little, and RPBE has no dispersion, so it binds large fragments too weakly. A star marks what is adsorbed. Each fragment is alone in its cell on a clean face, where a film that grows is crowded and rough. Energies are electronic, with no zero-point energy unless they say so. The slab is Hf40N40, with its lowest 40 atoms held, in a cell of 1.03 nm² by 22.5 Å, with a dipole correction. Its k-mesh is 2×2 shifted for structures and 3×3 for energies, which are extrapolated from a Gaussian smearing of 0.2 eV. Each energy had a search for lower electronic states. rev-vdW-DF2's also tested for a magnet, and the other methods have spin only where it found one. Wavenumbers are with the slab held still, so by the reduced mass the stretch of a bond to one of its atoms is too low, by up to about half where that atom is much the lighter. Reactants and products are each at their lowest found, and apart, from runs that aren't among those timed here. Atoms count as bonded within 1.22 times the sum of their covalent radii plus 0.1 Å, and hollows of different stacking aren't told apart.", "search": "The learned potential PET-MAD began 18 scans and 40 guesses with the bonds half made, and refined the lowest, which it also tried at 24 other places. Another learned potential climbed from 32 copies of the lowest tops. DFT tried 2 of the lowest paths, and a lower one may exist. Moves between sites and conformers are taken to be faster than the step. One calculator jumped between all these structures, which is the likely cause of any warning on its trajectory's energy.", "known_errors": ["Against 15 barriers of small molecules on Ru, Rh, Ir and NiAl, derived from measurements (three are those of functionals that match molecular beams, one of them RPBE), the mean absolute error was 0.41 eV (46% of the mean size) in rev-vdW-DF2, 0.50 (55%) in r²SCAN+rVV10, 0.35 (39%) in optB88-vdW and 0.16 (18%) in RPBE. On average rev-vdW-DF2 put the 7 from the gas 0.56 eV (77%) too low, the 5 splittings on the surface 0.29 eV (31%) too low and the 3 recombinations 0.28 eV (22%) too high. In rev-vdW-DF2, 29 differences between them of over 0.2 eV (0.87 on average) were 58% off, and 86% had the right sign. So rev-vdW-DF2 missed our pass mark (0.2 eV and 25%, with differences under 50% off and 85% right in sign). RPBE met it. Trends between faces are barely tested. No measured case had a halogen, a precursor or a large ligand, or was on Mo or a silicide.", "In all 26 whole reactions that were checked against tabulated enthalpies (of metal halides, carbonyls and RuO₄), all four methods put the way from the gaseous precursor to the film too far uphill, by a mean 1.6 to 1.9 eV a molecule (47% to 57% of the mean size). Their spread doesn't show this error, and how it's shared among the steps is unknown.", "A random 162 steps were searched again on PET-MAD alone, about three times as hard and from another seed. In rev-vdW-DF2 its top was over 0.1 eV lower (about 14% of a typical barrier) in 24, and that much higher in 11. Only 10 of the lower ones were converged saddles that lead to the products, and those were at most 0.5 eV lower.", "As a test of the program alone, VASP made r²SCAN+rVV10 single points on the same structures for 1099 steps of smaller fragments without spin. Its barriers differed from our DFT code's by a mean 0.004 eV (0.6% of their mean size), and by at most 0.03."], "outcome": "On the lowest proposed path DFT couldn't converge this step's saddle, so the barrier is only an estimate, which may be too high or too low. The top is no stationary point: DFT relaxed it with its reacting coordinates held where PET-MAD's path was highest, and with springs on any other bond within the adsorbate that was about to part. ", "in_rev-vdW-DF2": {"apart": {"HfN*": "Hf to 4 Hf and 1 N; N to 1 Hf"}, "along_the_path": {"top": {"eV_against_the_top_on_the_structures_mesh": 0.0, "parting_Hf1–F2_Å": 3.36, "bonded": "Hf to 4 Hf and 1 N; N to 2 Hf"}}, "at_the_top": {"bonds_to_the_slab_Å": {"Hf1–N(s)": [2.21], "Hf1–Hf(s)": [3.04, 3.04, 3.15, 3.15], "N4–Hf(s)": [2.25, 2.25]}, "own_bonds_Å": {"F2–H3": 1.0, "Hf1–N4": 1.9}, "bader_charge_e": -0.74, "bader_charges_e": {"Hf1": 0.93, "F2": -0.8, "H3": 0.64, "N4": -1.51}, "work_function_eV": {"clean": 2.87, "with_it": 3.4}, "d_band_centre_of_the_bonded_atoms_when_clean_eV": 1.44, "largest_move_of_a_slab_atom_Å": 0.26, "wavenumbers_cm-1": "68i 40 92 97 110 126 179 415 734 822 843 2591", "structure_Å": "Hf1 0.00 0.00 2.07; F2 -3.03 -1.37 2.53; H3 -2.85 -1.10 1.58; N4 1.78 0.59 1.76; Hf(s) 2.31 -0.83 0.10; Hf(s) -0.68 -2.03 -0.07; Hf(s) 1.36 2.05 0.10; Hf(s) -1.77 1.23 -0.07; N(s) 0.14 0.06 -0.14"}}, "notes": ["Hf(HF)N* has no energy, as it relaxed to HfHNF*.", "HF* has no energy, as it relaxed to F* + H*."], "run_times": ["a search for a fragment's poses with the learned potential PET-MAD (84 atoms): 707 s on 16 vCPUs (AMD EPYC).", "a search for a step's saddles with the learned potential PET-MAD (84 atoms): 1,954 s on 16 vCPUs (Intel Xeon).", "rev-vdW-DF2 search for a saddle and its ends in our DFT code, with the learned potential PET-MAD choosing the steps, 2 runs (84 atoms): 995 to 1,187 s each on 16 vCPUs (AMD EPYC, Intel Xeon).", "rev-vdW-DF2 relaxation of a slab in our DFT code (80 atoms): 41 s on 16 vCPUs (AMD EPYC).", "rev-vdW-DF2 single point on a slab in our DFT code, with a search for lower electronic states, 3 runs (80 to 84 atoms): 29 to 664 s each on 16 vCPUs (AMD EPYC, Intel Xeon).", "r²SCAN+rVV10 single point on a slab in our DFT code, with a search for lower electronic states, 2 runs (80 to 84 atoms): 399 to 676 s each on 16 vCPUs (Intel Xeon).", "optB88-vdW single point on a slab in our DFT code, with a search for lower electronic states, 2 runs (80 to 84 atoms): 118 to 164 s each on 16 vCPUs (AMD EPYC, Intel Xeon).", "RPBE single point on a slab in our DFT code, with a search for lower electronic states, 2 runs (80 to 84 atoms): 51 to 80 s each on 16 vCPUs (AMD EPYC, Intel Xeon).", "searches for saddles and their ends with a learned potential, and not DFT (84 atoms): 26 s on one shared H100.", "rev-vdW-DF2 force constants of an adsorbate by finite differences in our DFT code (84 atoms): 518 s on 16 vCPUs (AMD EPYC)."]}